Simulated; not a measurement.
{"formula": "Li2LaInO4", "space_group": "I-42m", "property": "refractive index and optical absorption", "method": {"name": "r²SCAN by independent particles, moved to HSE06's gap, without excitons, local fields, phonons or spin–orbit coupling", "program": "dft", "known_error": "In our tests on 54 crystals with direct gaps over 1.2 eV, it missed the refractive index measured below the gap by 3% on average, while Abbe numbers were about a quarter too high, and absorption near the edge was often only half the measured."}, "notes": ["r²SCAN misplaces the f levels of La, so the transitions from or to them are unreliable.", "The remaining notes are on the crystal's structure and ground state.", "The gap in r²SCAN is typically 20 to 30% too narrow, by our tests."], "values": {"refractive_index_at_long_wavelengths": 1.93, "electronic_permittivity": 3.74, "refractive_index_at_589_nm": 1.97, "refractive_index_at_589_nm_by_polarisation": {"across c": 1.96, "along c": 1.99}, "birefringence_at_long_wavelengths": 0.024, "birefringence_at_589_nm": 0.028, "abbe_number": 33, "onset_of_direct_absorption_at_1_per_μm_eV": 4.73, "onset_above_band_gap_eV": 0.07, "onset_of_direct_absorption_at_10_per_μm_eV": 5.12, "direct_absorption_at_589_nm_per_μm": 0, "efficiency_of_an_ideal_solar_cell_0.5_μm_thick_by_direct_absorption_percent": 0.0}, "structure": {"cell": {"a": 5.404, "c": 6.861}, "sites": [["Li", "4d", 0, 0.5, 0.25], ["La", "2a", 0, 0, 0], ["In", "2b", 0, 0, 0.5], ["O", "8i", 0.2254, 0.2254, 0.3335]], "relaxed_in": "r²SCAN", "starting_structure": "a calculated one from the Alexandria database"}, "ground_state": {"method": "r²SCAN", "program": "dft", "energy_above_hull_meV_per_atom": 49, "magnetic_order": "none"}, "notes_on_the_results": {"notes": ["Every transition is moved up by 0.98 eV, which makes the least direct gap 4.72 eV, as in HSE06. The band gap in HSE06 is 4.66 eV, and without phonons nothing is absorbed between the two.", "The transition across r²SCAN's least direct gap, at Γ, is allowed: its Kane energy 2|p|²/m is 2.65 eV, as a mean over polarisations (4.0 across c and 0.00 along c). That is summed over the 2 transitions within about 0.03 eV of the lowest. Another strong transition lies only 0.14 eV higher, and isn't counted.", "The polarisations' onsets lie close together: their spread, from where one reaches 1 per μm to where all do, is 0.04 eV.", "Up to 12 eV, the mean ε₂, smoothed by 0.1 eV, has peaks of 5.7 at 7.1 eV and 5.6 at 9.4 eV.", "The onsets share the error of HSE06's gap. In our tests on crystals other than halides to which it gave 4 to 6 eV, HSE06 missed 14 measured band gaps by 0.4 eV on average, nearly always too narrow, and 28 edges of absorption by as much, either way."]}, "run_times": {"this_property": ["HSE06 single point with band energies (8 atoms, 75 k-points, bands at 5 k-points): 13 s on 16 vCPUs (Intel Xeon).", "r²SCAN single point with independent-particle optics (8 atoms, 192 k-points, 48-point k-mesh for the optics, 62 bands, k·p interpolation between the k-points): 32 s on 4 vCPUs (Intel Xeon).", "r²SCAN single point with independent-particle optics (8 atoms, 192 k-points, 1 k-point for the optics, 26 empty bands): 14 s on 4 vCPUs (Intel Xeon).", "Together these used 6.5 vCPU-minutes."]}}